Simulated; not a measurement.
{"formula": "In2AlAs3", "space_group": "I-4m2", "property": "point defect", "of": {"defect": "Sn on In's site"}, "method": {"name": "DD-RSH-CAM supercell at one k-point, with the atoms held where r²SCAN+rVV10 left them after a search in PBEsol, and corrected for its size", "program": "VASP 6.6.1, with our DFT code for the band gap and the permittivities, and pydefect 0.10.1 for the correction", "known_error": "Seventeen donors' levels were 0.19 eV from measured ones on average, but the six deeper than 0.1 eV were 0.4 off and the worst 1.7."}, "notes": ["Charges from +1 to −3 were calculated, in a supercell of 54 atoms whose images lie 12.6 Å apart. There, at one mean-value k-point, away from Γ, VASP relaxed 21 defect structures with PBEsol, and then, with r²SCAN+rVV10, the best at each charge that the defect held. A relaxation stops, often at its first step in the second functional, once it is predicted to gain under 4 meV more in the first or 8 meV in the second, and that gain is counted. One that runs out of steps may have up to 50 meV left. The size correction (after Kumagai and Oba) uses a static permittivity of 12.9 to 13.2 by axis.", "Only the nearest neighbours are listed, so longer bonds may be left out.", "A shallow level's depth isn't the hybrid's own, since the model takes its mass and permittivity from the study in r²SCAN."], "caution": "The crystal's structure or ground state is in some doubt; see the notes after the results.", "values": {"host_band_gap_eV": 1.25, "stable_charges": [1, 0], "transition_levels": [{"charges": "+1/0", "above_valence_band_eV": 1.25, "below_conduction_band_eV": 0.0, "kind": "shallow donor"}]}, "structure": {"cell": {"a": 4.196, "c": 17.837}, "sites": [["In", "4e", 0, 0, 0.3374], ["Al", "2a", 0, 0, 0], ["As", "2c", 0, 0.5, 0.25], ["As", "4f", 0, 0.5, 0.5742]], "relaxed_in": "r²SCAN+rVV10", "starting_structure": "a calculated one, made by putting other elements into a structure from the Materials Project or the Crystallography Open Database and relaxing it with the learned potential PET-OMat"}, "ground_state": {"method": "r²SCAN+rVV10", "program": "our DFT code", "energy_above_hull_meV_per_atom": 13, "magnetic_order": "none"}, "notes_on_the_results": {"notes": ["VASP then ran DD-RSH-CAM on two of the defect's structures and on the perfect cell, with the atoms held. Those are the states that were stable in r²SCAN or might become so, and the hybrid hasn't tested any other charge. The valence-band top is the perfect cell's highest level, moved by r²SCAN's step from its k-point to the true top, and the gap of 1.3 eV is DD-RSH-CAM's by our DFT code. DD-RSH-CAM's share of exact exchange falls from 100% at short range to 10% at long range, which is the inverse of the crystal's electronic permittivity, and is half way between at 0.4 Å.", "As the Fermi level rises through the gap, the defect's charge goes from +1 to 0. (+1/0) is shallow: no deeper state of its electron was found, and a hydrogen-like model with a calculated band mass of 0.082 free-electron masses binds it by under 0.01 eV. No negative state was found to be stable in the gap.", "Counting from the valence-band top, the study from r²SCAN+rVV10's energies, in HSE06's gap of 1.1 eV, has (+1/0) shallow, under 0.01 eV from the conduction-band bottom by a hydrogen-like model.", "At a charge of +1, it has 4 As at 2.63 Å, where In had 4 As at 2.62 Å.", "The remaining notes are on the crystal's structure and ground state.", "At its size, the gap in r²SCAN+rVV10 is typically 20 to 40% too narrow, by our tests, and can be under half the real one."]}, "run_times": {"this_property": ["Our DFT code, r²SCAN DFPT permittivity and Born charges with their ground state (6 atoms, 144 k-points, 576-point k-mesh for the density and further k-points of its own for the field's response): 2.1 min on 4 vCPUs (AMD EPYC).", "Our DFT code, RPA@r²SCAN dielectric matrix at one q-point with its ground state (6 atoms, 9 k-points, 655 empty bands, 150 eV screening cutoff): 17 s on 16 vCPUs (AMD EPYC).", "Our DFT code, DD-RSH-CAM single point (6 atoms, 147 k-points): 52 s on 16 vCPUs (AMD EPYC).", "Our DFT code, r²SCAN single point, 2 runs (6 atoms): 9 s (243 k-points) and 10 s (64 k-points) on 4 vCPUs (AMD EPYC).", "Our DFT code, r²SCAN single point with band energies, 2 runs (6 atoms, 144 k-points): 7 s (bands at 3 k-points) and 16 s (bands at 87 k-points) on 4 vCPUs (AMD EPYC).", "Our DFT code, HSE06 single point (6 atoms, 147 k-points): 22 s on 16 vCPUs (AMD EPYC 9R45).", "Our DFT code, r²SCAN single point with band energies (6 atoms, 147 k-points, bands at 4 k-points): 6 s on 4 vCPUs (AMD EPYC 9R45).", "Our DFT code, r²SCAN DFPT Γ-point phonons, permittivity and Born charges with their ground state (6 atoms, 144 k-points, 576-point k-mesh for the density and further k-points of its own for the field's response): 3.1 min on 4 vCPUs (Intel Xeon 6975P-C).", "pydefect, finite-size charge corrections, 29 runs: 2 to 3 s each on 4 vCPUs, summing to 80 s.", "Its runs, timed or not, include those on the perfect crystal, and the semilocal search for the defect's structures."]}}